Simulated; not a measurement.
{"material": "monolayer ZrS₂ on Ti₃C₂Cl₂", "family": "contacts to monolayer semiconductors", "design": {"channel": "ZrS2", "contact": "Ti3C2Cl2", "face": null}, "system": "monolayer ZrS₂ on Ti₃C₂Cl₂", "channel": "ZrS₂", "contact": "Ti₃C₂Cl₂", "contact_structure": "chlorine-ended MXene", "contact_face": "(0001)", "method": "One unstrained sheet on a slab of the contact, relaxed in r²SCAN+rVV10 by our DFT code, with 0.1 eV of Gaussian smearing, from a structure that the learned potential PET-MAD had chosen and relaxed. The free sheet's HSE06 band edges, with spin–orbit shifts from r²SCAN in VASP, are placed by the electrostatic potential at the sheet's innermost atoms. The values are the cells' weighted mean.", "check_against_measurements": {"summary": "Against published spectra of 18 monolayers on clean conductors (such as those of Bruix et al.), hole barriers were 0.20 eV off (root mean square, and 0.64 at worst), and the change from one channel to another 0.13 eV off, while three monolayer transistors' electron barriers (Xing et al. and Liu et al.) were 0.16 to 0.63 eV under the calculated ones. The change from one contact to another is much less sure: in those spectra it was 0.23 eV off, no better than predicting no change (0.20), and in devices, mostly of thicker flakes that were calculated as one sheet, it was 0.34 eV off against 0.42, a gain that rests on one laboratory's series, with only 5 of 14 large calculated changes measured at half their size or more. One more measured contact gave no result, as its relaxation didn't settle. A later comparison, with one spectrum each of MoSSe, WSSe, PtTe₂, phosphorene, arsenene and PbI₂ (such as that of Sakano et al.), was worse: their hole barriers were 0.38 eV off (0.73 for phosphorene), and a change of channel 0.41 eV, against 0.73 for predicting none. Beyond those, only the dichalcogenides of Mo and W, PtSe₂, InSe and GaSe were compared. The other properties, the metallic compounds and most of the other contacts weren't.", "properties": {"electron barrier": {"bar": "missed, with an error of 0.23 eV in a change of contact in spectra, against 0.20 for predicting no change, though it met the bar in devices and, over all the spectra, for a change of channel", "least_change_taken_as_resolved": "0.45 eV"}, "hole barrier": {"bar": "missed, with an error of 0.23 eV in a change of contact in spectra, against 0.20 for predicting no change, though it met the bar in devices and, over all the spectra, for a change of channel", "least_change_taken_as_resolved": "0.45 eV"}}, "failed": {"a barrier's change between two contacts, against spectra": "an error in a change of 0.23 eV, against a bar of 0.40 and 0.20 for predicting no change, though it beat that against devices"}}, "limits": "This is an ideal, clean and static contact to an undoped sheet, unlike a metal that is evaporated straight onto one. The free sheet's edges are moved rigidly, which leaves out the contact's screening of the gap and the mixing of their states. Barriers read from transistors can be far lower. Only pure Fe, Co and Ni have spin, and no charge density wave is looked for, though a contact's free top layer can relax into one. The sheet can shift one thin slab's work function by up to about 0.3 eV.", "definitions": "The electron barrier is the sheet's conduction edge less the Fermi level, and the hole barrier the Fermi level less its valence edge. The spacing is between the two facing planes of atoms. The work of separation parts the two without letting either relax.", "free_sheet": {"structure": "1T", "lattice_A": [3.678, 3.678], "ionisation_energy_eV": 7.059, "electron_affinity_eV": 5.073}, "values": {"electron_barrier_eV": 0.257, "hole_barrier_eV": 1.729, "work_function_of_slab_underside_eV": 4.545, "vacuum_level_change_on_adding_sheet_eV": 0.77, "rigid_work_of_separation_J_per_m2": 0.246, "spacing_between_outer_planes_A": 3.302}, "cells": [{"contact_thickness": "1 layer", "contact_strains": [0.0039, 0.0039], "area_A2": 35.15, "weight": 1, "values": {"electron_barrier_eV": 0.257, "hole_barrier_eV": 1.729, "work_function_of_slab_underside_eV": 4.545, "vacuum_level_change_on_adding_sheet_eV": 0.77, "rigid_work_of_separation_J_per_m2": 0.246, "spacing_between_outer_planes_A": 3.302}, "largest_force_eV_per_A": 0.005, "structure_from_learned_potential": {"cell_A": [[-0.0, 6.371, 0.0], [-5.517, -3.185, 0.0], [0.0, 0.0, 28.183]], "symbols": ["Zr", "S", "S", "Zr", "S", "S", "Zr", "S", "S", "Cl", "Cl", "Cl", "Cl", "Ti", "Ti", "Ti", "Ti", "C", "C", "C", "C", "Ti", "Ti", "Ti", "Ti", "C", "C", "C", "C", "Ti", "Ti", "Ti", "Ti", "Cl", "Cl", "Cl", "Cl"], "positions_A": [[-9.203, 0.496, 19.752], [-9.201, 2.625, 21.183], [-7.357, 1.56, 18.306], [-5.525, 0.496, 19.754], [-5.525, 2.627, 21.183], [-3.69, 1.561, 18.307], [-7.364, 3.682, 19.75], [-7.365, 5.809, 21.183], [-5.523, 4.748, 18.3], [-0.001, 3.189, 15.009], [-2.75, 1.592, 14.999], [-0.0, -0.007, 15.008], [-2.77, -1.593, 14.998], [-4.597, 1.593, 13.318], [-1.838, 3.186, 13.316], [-4.6, -1.592, 13.318], [-1.838, 0.0, 13.316], [-3.678, -0.001, 12.276], [-0.92, 1.592, 12.274], [-3.678, 3.185, 12.276], [-0.919, 4.778, 12.275], [-0.0, 3.186, 11.006], [-2.759, 1.593, 11.006], [-0.0, 0.0, 11.005], [-2.759, -1.592, 11.005], [-4.598, 1.593, 9.735], [-1.839, 3.185, 9.735], [-4.598, -1.593, 9.735], [-1.839, 0.0, 9.735], [-3.678, 0.0, 8.695], [-0.92, 1.593, 8.695], [-3.678, 3.185, 8.695], [-0.92, 4.778, 8.695], [0.0, 3.185, 7.0], [-2.759, 1.593, 7.0], [0.0, 0.0, 7.0], [-2.759, -1.593, 7.0]]}, "structure_after_dft": {"cell_A": [[-0.0, 6.371, 0.0], [-5.517, -3.185, 0.0], [0.0, 0.0, 28.183]], "symbols": ["Zr", "S", "S", "Zr", "S", "S", "Zr", "S", "S", "Cl", "Cl", "Cl", "Cl", "Ti", "Ti", "Ti", "Ti", "C", "C", "C", "C", "Ti", "Ti", "Ti", "Ti", "C", "C", "C", "C", "Ti", "Ti", "Ti", "Ti", "Cl", "Cl", "Cl", "Cl"], "positions_A": [[-9.201, 0.5, 19.727], [-9.196, 2.621, 21.171], [-7.353, 1.56, 18.288], [-5.522, 0.5, 19.744], [-5.522, 2.629, 21.172], [-3.691, 1.56, 18.288], [-7.36, 3.686, 19.726], [-7.365, 5.806, 21.171], [-5.522, 4.75, 18.282], [0.0, 3.19, 14.989], [-2.751, 1.594, 14.978], [0.0, -0.005, 14.99], [-2.767, -1.592, 14.978], [-4.598, 1.593, 13.296], [-1.838, 3.186, 13.294], [-4.599, -1.593, 13.296], [-1.838, -0.0, 13.294], [-3.678, -0.0, 12.275], [-0.92, 1.593, 12.274], [-3.678, 3.186, 12.274], [-0.919, 4.778, 12.274], [0.0, 3.186, 11.008], [-2.759, 1.593, 11.008], [0.0, 0.0, 11.008], [-2.759, -1.592, 11.008], [-4.598, 1.593, 9.74], [-1.839, 3.185, 9.74], [-4.598, -1.593, 9.74], [-1.839, 0.0, 9.74], [-3.678, 0.0, 8.723], [-0.92, 1.593, 8.723], [-3.678, 3.185, 8.723], [-0.92, 4.778, 8.723], [0.0, 3.185, 7.026], [-2.759, 1.593, 7.026], [0.0, 0.0, 7.026], [-2.759, -1.593, 7.026]]}}], "notes_on_the_results": {"notes": ["in the slab's own method the sheet's conduction edge lies at +0.06 eV from the Fermi level, so with 0.1 eV of smearing electrons enter that band and hold the Fermi level there; the electron barrier uses HSE06's edge with its spin–orbit shift, which lies at +0.19 eV from that one"]}, "run_times": ["starting structure from the learned potential PET-MAD (37 atoms): 35 s on 16 vCPUs (AMD EPYC).", "r²SCAN+rVV10 relaxation in our DFT code (37 atoms): 155 s on 16 vCPUs (AMD EPYC).", "r²SCAN+rVV10 single point in our DFT code (37 atoms): 136 s on 16 vCPUs (AMD EPYC).", "r²SCAN+rVV10 single points on the whole and its two parts in our DFT code (37 atoms): 74 s on 16 vCPUs (AMD EPYC)."]}